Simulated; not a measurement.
{"formula": "K2Ba2US6", "space_group": "C2/m", "property": "orbital make-up of the electronic states", "method": {"name": "r²SCAN+rVV10, with Löwdin's projections of the states", "program": "our DFT code", "known_error": "In our tests on 61 crystals, our DFT code and VASP agreed within 0.05 eV on a centre and 1 point on a share nine times in ten, but another choice of orbitals often changes a share by 10 to 60% of itself, and typically moves a centre by 0.1 eV, or by 0.3 for an early metal's d and 0.7 for a metal's p."}, "notes": ["Our DFT code projects the states on free atoms' orbitals, made orthogonal by Löwdin's method, and our own script averages over energy, so counts and shares are approximate.", "A shell's centre is the mean energy of the middle 80% of its filled states, over all its element's atoms, and its marks are the means around their 10% and 90% points. Its count includes its share of the bonds, so a formally empty shell has one too.", "Energies are from the valence-band top, and states are counted down to −12 eV, or −17 for K 3p, Ba 5p, U 6d and S 3p. A shell may have gaps between its marks, so its centre is a mean and needn't be a level. Weight in a distant band can pull a mark far out, and the centre too.", "In reality the 5f states of U are much changed by spin–orbit coupling and by correlation, which are left out, so their figures are only a rough guide.", "The shares of the highest filled and the lowest empty state are means over any states that are degenerate with them. Those within 0.3 eV can differ, since a flatter band nearby can outweigh that state.", "The rest of the states lies in shells that aren't named, such as most elements' outer s, or in no orbital, as between the atoms. Most metals' empty p shells aren't projected on, so their neighbours' counts and shares take in part of that weight.", "The empty d shell of Ba is projected on for the shares, and not for the counts.", "The d shells of Ba and U are wide enough to take in part of the neighbours' states, so their weight in the filled states can be too high.", "These states are calculated without spin–orbit coupling, which would split Ba 5p.", "The remaining notes are on the crystal's structure and ground state.", "The gap in r²SCAN+rVV10 is typically 20 to 30% too narrow, by our tests.", "With spin–orbit coupling a gap in r²SCAN+rVV10 is usually too narrow, so it needn't be nearer the real one than the gap without."], "values": {"filled_shells": {"K 3p": {"electrons_per_atom": 6.0, "centre_eV": -12.94, "lower_mark_eV": -13.0, "upper_mark_eV": -12.7}, "Ba 5p": {"electrons_per_atom": 6.0, "centre_eV": -11.8, "lower_mark_eV": -12.4, "upper_mark_eV": -10.4}, "U 6d": {"electrons_per_atom": 2.9, "centre_eV": null, "lower_mark_eV": null, "upper_mark_eV": -1.8}, "U 5f": {"electrons_per_atom": 2.7, "centre_eV": -0.98, "lower_mark_eV": -1.5, "upper_mark_eV": -0.8}, "S 3p": {"electrons_per_atom": 4.9, "centre_eV": -1.32, "lower_mark_eV": -2.3, "upper_mark_eV": -0.4}}, "shares_within_0.3_eV_of_the_valence_band_top_percent": {"S 3p": 93, "Ba 5d": 3, "U 5f": 1, "the rest": 3}, "shares_within_0.3_eV_of_the_conduction_band_bottom_percent": {"U 5f": 99, "Ba 5d": 1}, "shares_of_the_highest_filled_state_percent": {"S 3p": 97, "Ba 5d": 1, "the rest": 3}, "shares_of_the_lowest_empty_state_percent": {"U 5f": 98, "Ba 5d": 1}}, "structure": {"cell": {"a": 7.754, "b": 12.764, "c": 7.568, "beta": 109.88}, "sites": [["K", "4g", 0, 0.1766, 0], ["Ba", "4h", 0, 0.3388, 0.5], ["U", "2c", 0, 0, 0.5], ["S", "4i", 0.198, 0, 0.2905], ["S", "8j", 0.2087, 0.1434, 0.7061]], "relaxed_in": "r²SCAN+rVV10", "starting_structure": "a calculated one from the Alexandria database"}, "ground_state": {"method": "r²SCAN+rVV10", "program": "our DFT code", "energy_above_hull_meV_per_atom": 104, "magnetic_order": "none"}, "notes_on_the_results": {"notes": ["Part of U 6d lies far down, among the s bands, which pull its lower mark down to −11.5 eV, and can pull its centre too, which comes out at −3.93 eV, so neither is given as a value.", "The highest energy at which K 3p holds most of the states is −12.83 eV, and the next band begins 0.15 eV above that. The highest energy at which Ba 5p holds most of the states is −11.63 eV, with no empty range between that and the next filled states."]}, "run_times": {"this_property": ["Our DFT code, r²SCAN+rVV10 single point with density of states, 2 runs (11 atoms, 4×4×4 k-mesh, 648-point k-mesh for the density of states): 64 to 73 s each on 16 vCPUs (Intel Xeon).", "Of these, the runs added for the analysis of the shells (methods run: r²SCAN+rVV10) used 19 vCPU-minutes.", "Of these, the runs added for the analysis of the band edges (methods run: r²SCAN+rVV10) used 17 vCPU-minutes.", "A calculation may also rest on runs that weren't added for it."]}}